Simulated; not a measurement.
{"property": "XPS core-level shifts at a defect", "host": "hexagonal La₂O₃", "formula": "La2O3", "space_group": "P-3m1", "defect": "C on a site of La", "symbol": "C_La(+1)", "charge": 1, "series": ["Core-level shifts of the host's atoms around a guest on a site of La in hexagonal La₂O₃"], "method": "Every value is calculated by DFT, and not measured, in the plane-wave PAW program VASP 6.6.1. The cell has 120 sites, on a lattice from r²SCAN in our DFT code, with one mean-value k-point, a cutoff of 410 eV and the PAW files C, La and O. The start is the lowest state of this charge in an earlier search of many sites, shapes and spins, in r²SCAN and HSE06. Its relaxation is in the meta-GGA r²SCAN, as a closed shell. That state's bonds, charges and core levels are used to choose at most three atoms, within 5.5 Å of the defect. On that structure, r²SCAN, the screened hybrid HSE06 and the GGA PBEsol give each one's binding energy as the difference of two total energies (ΔSCF), without and with a whole core hole. Its electron leaves the cell, the valence electrons relax, and the atoms and the other core electrons are held. The hole has no spin, and there is no spin–orbit coupling. Such an energy holds a constant of the PAW file, so only its shift is given, from a reference in the same supercell. Our own code aligns each cell with the perfect one by its far atoms' core levels, and takes out the potential of a charged defect's images, as Kumagai and Oba's point charges (Phys. Rev. B 89, 195205) in the crystal's calculated static permittivity. Bader charges are from critic2, with the smooth valence density summed in the whole density's basins, so they can differ from all-electron ones. The warm-ups start from neutral atoms' density, which in a charged cell draws a harmless warning from VASP's mixer (BRMIX).", "definitions": "A positive shift is to a higher binding energy. It's that between two peaks of one sample, with one Fermi level, in the limit of few defects. A defect that moves the Fermi level also moves all the peaks together, which isn't counted. A charged defect's own potential is counted, with no screening by free carriers or by a nearby defect of the other sign. The initial-state part is from the Kohn–Sham core level in the ground state, and the screening part is the rest, which is negative where the electrons screen the hole better than at the reference. The final state is the one that an SCF with a closed shell reached, and there are no satellites, widths or intensities. Few atoms lie beside a dilute defect, so a shift doesn't show that its peak could be seen. A small v is a vacancy.", "lab_check": "This method missed its lab check, whose mark was a mean miss of 25%. On 36 shifts of a host's atom with one or two known bonds changed, r²SCAN's mean miss was 0.63 eV, or 56% of the measured shifts' mean size (59% in HSE06 and 52% in PBEsol). Of the 34 that were measured at 0.3 eV or more, it gave 33 the right sign and 1 almost no shift, but it gave the smaller shift of Si–H in silicon the wrong sign. All are lines of O, C, Si, Ge or As, so no metal's line was checked, and none was measured at a lone defect in a bulk crystal. They are of the same bond at a surface, at an interface or in a film, where its strain, screening and charge differ. Our shift was too large in 13 of the 14 where our defect was charged (mostly O–H), and too small in 15 of the 22 where it was neutral. On 6 shifts between two forms of a guest, mostly in heavily doped or implanted samples, r²SCAN's mean miss was 2.55 eV (89%), with every sign right. Most of that miss is from two shifts in SiO₂ between forms of opposite charge, which it made about 2.5 times too large.", "known_error": "In our tests in r²SCAN, a cell about twice as large moved 35 shifts at 16 charged defects by a mean 0.02 eV (1.5% of their mean size) and at most 0.08, and 12 shifts at 6 neutral ones by a mean 0.04 eV (6%) and at most 0.15, at a deep defect in silicon. A cutoff of 600 eV with harder PAW files for the light elements moved 20 shifts by a mean 0.01 eV (0.7%). Like atoms' core levels in the perfect cells differ by up to 0.04 eV, and mostly by under 0.01, so a shift of under 0.1 eV means little. Searching 61 defects again, with three times the random moves, found a lower state at 7 of their 183 stable charges (4%).", "notes": ["C's own line isn't given, as this defect is the reference for C's other forms in this crystal."], "lines": [{"line": "O 1s", "atom": "O5", "which": "the O whose bonds the defect changes most, or one of several such, which is on or near a site of its own, 1.3 Å from the nearest part of the defect", "neighbours_in_r²SCAN": "1 C at 1.31 Å and 3 La at 2.68 to 2.98 Å", "Bader_charge_in_r²SCAN_e": -1.31, "against": "the line of O on the same kind of site in the perfect crystal", "shift_eV": {"r²SCAN": 2.51, "HSE06": 2.53, "PBEsol": 2.24}, "shift_from_the_mean_line_of_all_its_sites_eV": {"r²SCAN": 2.64, "HSE06": 2.66, "PBEsol": 2.37}, "agreement_between_methods": "The three methods agree on the sign. They span 0.29 eV, or 12% of their mean size.", "parts_in_r²SCAN_eV": {"initial_state": 1.55, "screening": 0.96}, "alignment_and_images_included_in_r²SCAN_eV": -0.05, "reference_sites_in_r²SCAN": [{"share": 0.33, "neighbours": "6 La at 2.73 Å", "Bader_charge_e": -1.44, "shift_from_the_mean_eV": -0.26}, {"is_this_atom's": true, "share": 0.67, "neighbours": "4 La at 2.37 to 2.45 Å", "Bader_charge_e": -1.36, "shift_from_the_mean_eV": 0.13}]}, {"line": "O 1s", "atom": "O15", "which": "of the O at and around the defect, the one with the largest negative initial-state shift, which is on or near a site of its own, 3.5 Å from the nearest part of the defect", "neighbours_in_r²SCAN": "5 La at 2.42 to 2.87 Å", "Bader_charge_in_r²SCAN_e": -1.4, "against": "the line of O on the same kind of site in the perfect crystal", "shift_eV": {"r²SCAN": -0.1, "HSE06": -0.11, "PBEsol": -0.1}, "shift_from_the_mean_line_of_all_its_sites_eV": {"r²SCAN": -0.36, "HSE06": -0.38, "PBEsol": -0.35}, "agreement_between_methods": "The three methods don't settle the sign, as at least one is within 0.1 eV of zero. They span 0.01 eV, or 10% of their mean size.", "parts_in_r²SCAN_eV": {"initial_state": -0.18, "screening": 0.08}, "alignment_and_images_included_in_r²SCAN_eV": -0.06, "reference_sites_in_r²SCAN": [{"is_this_atom's": true, "share": 0.33, "neighbours": "6 La at 2.73 Å", "Bader_charge_e": -1.44, "shift_from_the_mean_eV": -0.26}, {"share": 0.67, "neighbours": "4 La at 2.37 to 2.45 Å", "Bader_charge_e": -1.36, "shift_from_the_mean_eV": 0.13}]}], "structure_in_r²SCAN": {"shape": "One C lies 0.79 Å from a 7-fold site of La, with 3 O at 1.30 to 1.31 Å. One O lies between the sites, with 4 La at 2.31 to 2.55 Å, 1 C at 2.80 Å and 3 O at 2.84 to 2.85 Å. A 4-fold site of O is empty, 1.66 Å from the C and 1.14 Å from the O. Those two atoms are 2.80 Å apart. The empty site of O is of kind 2 of 2, which has 4 La at 2.37 to 2.45 Å in the perfect crystal.", "largest_force_eV_per_Å": 0.02, "triplet_above_the_closed_shell_at_this_structure_and_k_point_eV": 4.27, "nearest_and_most_shifted_atoms": {"columns": "atom, x, y and z (Å from the defect's middle), Bader charge (e), and initial-state shift (eV; La 3d and O 1s) from its own site in the perfect crystal, or for one of the defect's own atoms from its reference", "rows": ["C1 0.003 0.009 1.486 +2.25 –", "O2 -0.001 0.001 -1.314 -1.34 -0.14", "O3 0.006 -1.294 1.462 -1.31 +1.53", "O4 -1.128 0.661 1.472 -1.31 +1.55", "O5 1.133 0.665 1.475 -1.31 +1.55", "La6 0.000 -2.292 -1.036 +2.09 +0.19", "La7 1.991 1.135 -1.025 +2.09 +0.18", "La8 -1.993 1.135 -1.022 +2.09 +0.18", "La9 -0.001 0.039 -3.868 +2.08 +0.04", "O10 -0.002 2.594 -2.466 -1.41 +0.00", "O11 -2.282 -1.296 -2.423 -1.41 -0.03", "O12 2.281 -1.299 -2.421 -1.41 -0.03", "O13 2.252 -1.304 3.859 -1.40 -0.17", "O14 -2.256 -1.305 3.856 -1.40 -0.17", "O15 -0.003 2.650 3.831 -1.40 -0.18", "O16 -3.817 0.048 -0.059 -1.37 +0.16", "La17 1.866 3.412 2.312 +2.10 +0.24", "La18 3.884 -0.091 2.325 +2.10 +0.25", "La19 -3.885 -0.092 2.326 +2.10 +0.25", "O20 3.658 2.108 3.615 -1.43 +0.26", "O21 -3.663 2.112 3.616 -1.44 +0.26"]}, "primitive_cell_Å": ["3.9352 0.0000 0.0000", "-1.9676 3.4080 0.0000", "0.0000 0.0000 6.1270"], "supercell_matrix": [[2, 4, 0], [2, -2, 0], [-1, -2, -2]], "nearest_image_Å": 13.6}, "run_times": ["r²SCAN relaxation in VASP, with core levels and a triplet's single point (120 atoms): 2,648 s on 16 vCPUs (Intel Xeon).", "r²SCAN relaxation of the perfect cell in VASP, with core levels (120 atoms): 1,021 s on 16 vCPUs (AMD EPYC).", "r²SCAN single point in VASP, and its Bader charges in critic2, 2 runs (120 atoms): 391 to 481 s each on 16 vCPUs (AMD EPYC).", "r²SCAN single points without a core hole and with each, in VASP, from a semilocal warm-up, 2 runs (120 atoms): 882 to 2,306 s each on 16 vCPUs (AMD EPYC, Intel Xeon).", "HSE06 single point without a core hole, in VASP, from a semilocal warm-up, 2 runs (120 atoms): 1,584 to 1,659 s each on 16 vCPUs (AMD EPYC, Intel Xeon).", "HSE06 single point with a core hole, in VASP, from a semilocal warm-up, 4 runs (120 atoms): 1,027 to 1,752 s each on 16 vCPUs (AMD EPYC, Intel Xeon).", "PBEsol single points without a core hole and with each, in VASP, from a semilocal warm-up, 2 runs (120 atoms): 443 to 1,007 s each on 16 vCPUs (AMD EPYC).", "PBEsol single point without a core hole, in VASP, from a semilocal warm-up (120 atoms): 292 s on 16 vCPUs (AMD EPYC)."]}